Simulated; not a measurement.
{"formula": "SrPt(PO4)2", "space_group": "C2/m", "property": "orbital make-up of the electronic states", "method": {"name": "r²SCAN, with Löwdin's projections of the states", "program": "our DFT code", "known_error": "In our tests on 61 crystals, our DFT code and VASP agreed within 0.05 eV on a centre and 1 point on a share nine times in ten, but another choice of orbitals often changes a share by 10 to 60% of itself, and typically moves a centre by 0.1 eV, or by 0.3 for an early metal's d and 0.7 for a metal's p."}, "notes": ["Our DFT code projects the states on free atoms' orbitals, made orthogonal by Löwdin's method, and our own script averages over energy, so counts and shares are approximate.", "A shell's centre is the mean energy of the middle 80% of its filled states, over all its element's atoms, and its marks are the means around their 10% and 90% points. Its count includes its share of the bonds, so a formally empty shell has one too.", "What a shell has below the lowest energy that is counted, as in the 2s bands of N, O and F, is left out, so its count can be short.", "Energies are from the valence-band top, and states are counted down to −12 eV. A shell may have gaps between its marks, so its centre is a mean and needn't be a level. Weight in a distant band can pull a mark far out, and the centre too.", "The shares of the highest filled and the lowest empty state are means over any states that are degenerate with them. Those within 0.3 eV can differ, since a flatter band nearby can outweigh that state.", "The rest of the states lies in shells that aren't named, such as most elements' outer s, or in no orbital, as between the atoms. Most metals' empty p shells aren't projected on, so their neighbours' counts and shares take in part of that weight.", "The empty d shell of Sr is projected on for the shares, and not for the counts.", "The d shell of Sr is wide enough to take in part of the neighbours' states, so its weight in the filled states can be too high.", "These states are calculated without spin–orbit coupling, which would split Pt 5d.", "The remaining notes are on the crystal's structure and ground state.", "In our tests on compounds of Rh, Ir, Pd, Pt or Au with oxygen or a halogen, the gap in r²SCAN was typically 30 to 50% narrower than HSE06's, which may itself be too wide."], "values": {"filled_shells": {"Pt 5d": {"electrons_per_atom": 7.6, "centre_eV": -3.87, "lower_mark_eV": -8.1, "upper_mark_eV": -0.6}, "P 3p": {"electrons_per_atom": 1.1, "centre_eV": -5.84, "lower_mark_eV": -8.1, "upper_mark_eV": -2.9}, "O 2p": {"electrons_per_atom": 5.0, "centre_eV": -3.77, "lower_mark_eV": -7.7, "upper_mark_eV": -1.2}}, "shares_within_0.3_eV_of_the_valence_band_top_percent": {"O 2p": 68, "Pt 5d": 30, "the rest": 2}, "shares_within_0.3_eV_of_the_conduction_band_bottom_percent": {"Pt 5d": 50, "O 2p": 34, "P 3p": 3, "Sr 4d": 1, "the rest": 13}, "shares_of_the_highest_filled_state_percent": {"O 2p": 68, "Pt 5d": 29, "Sr 4d": 1, "the rest": 2}, "shares_of_the_lowest_empty_state_percent": {"Pt 5d": 50, "O 2p": 31, "P 3p": 4, "Sr 4d": 1, "the rest": 14}}, "structure": {"cell": {"a": 7.9, "b": 5.192, "c": 7.467, "beta": 93.97}, "sites": [["Sr", "2a", 0, 0, 0], ["Pt", "2c", 0, 0, 0.5], ["P", "4i", 0.3707, 0, 0.7092], ["O", "4i", 0.2497, 0, 0.541], ["O", "4i", 0.3039, 0, 0.8933], ["O", "8j", 0.0132, 0.2554, 0.2997]], "relaxed_in": "r²SCAN", "starting_structure": "a calculated one, made by putting other elements into a structure from the Materials Project or the Crystallography Open Database and relaxing it with the learned potential PET-OMat"}, "ground_state": {"method": "r²SCAN", "program": "our DFT code", "energy_above_hull_meV_per_atom": 0, "magnetic_order": "none"}, "run_times": {"this_property": ["Our DFT code, r²SCAN single point with density of states, 2 runs (12 atoms, 144 k-points, 1,352-point k-mesh for the density of states): 19 to 22 s each on 16 vCPUs (AMD EPYC).", "Of these, the runs added for the analysis of the shells (methods run: r²SCAN) used 5.1 vCPU-minutes.", "Of these, the runs added for the analysis of the band edges (methods run: r²SCAN) used 5.9 vCPU-minutes.", "A calculation may also rest on runs that weren't added for it."]}}